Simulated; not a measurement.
{"series": "The ions of MoFₙ, in the gas", "what_changes": "the number of F ligands, n", "about": "These values are gathered from the members' own records, and the series may have further members that aren't given here. A pair of members is compared in the methods that have both. The methods disagree on it if two put it in opposite orders, each by more than any stated margin, and it's otherwise too close to tell if one is within that margin. Signs are counted likewise. A percentage is null where the mean size is within the margin. Agreement between methods doesn't show that they're right.", "quantities": [{"quantity": "the vertical ionisation energy, in eV", "methods_and_checks": ["Single points in PySCF, in a triple-zeta basis with diffuse functions (quadruple zeta for CCSD(T)), on ωB97X-D3(BJ) structures, with a shared spin–orbit shift and, unless the value is vertical, zero-point energy. A member may never have been made. The check that follows covers only the members that are marked as within it. On 24 measured vertical ionisation energies of transition metals' compounds (d⁰ and d¹⁰ halides and oxides, metallocenes and two carbonyls), ωB97M-V is off by a mean of 0.22 eV (2.3%), which passes the limit of 5% that was set beforehand, as do its trends."], "members": [{"member": "MoF", "ωB97M-V": 7.91, "PBE0-D3(BJ)": 8.11, "r²SCAN-D4": 8.31, "B2GP-PLYP-D3(BJ)": 7.95, "CCSD(T)": 8.05}, {"member": "MoF2", "ωB97M-V": 8.83, "PBE0-D3(BJ)": 8.97, "r²SCAN-D4": 9.04, "B2GP-PLYP-D3(BJ)": 8.9, "CCSD(T)": 8.99}, {"member": "MoF3", "ωB97M-V": 9.95, "PBE0-D3(BJ)": 9.96, "r²SCAN-D4": 9.66, "B2GP-PLYP-D3(BJ)": 9.86, "CCSD(T)": 9.92}, {"member": "MoF4", "note": "CCSD(T) is unsure, since its triples move it by 0.65 eV for this value.", "ωB97M-V": 10.12, "PBE0-D3(BJ)": 10.06, "r²SCAN-D4": 9.62, "B2GP-PLYP-D3(BJ)": 9.91, "CCSD(T)": 10.01}, {"member": "MoF5", "note": "CCSD(T) is unsure, since its triples move it by 0.86 eV for this value.", "ωB97M-V": 10.62, "PBE0-D3(BJ)": 10.45, "r²SCAN-D4": 9.87, "B2GP-PLYP-D3(BJ)": 10.19, "CCSD(T)": 10.38}, {"member": "MoF6", "note": "In the reference determinant of B2GP-PLYP-D3(BJ), MoF6⁺ at the neutral's structure is a mixture of spins (⟨S²⟩ is 0.90, against 0.75 for a pure doublet), which makes B2GP-PLYP-D3(BJ) less sure.", "ωB97M-V": 15.48, "PBE0-D3(BJ)": 14.97, "r²SCAN-D4": 14.32, "B2GP-PLYP-D3(BJ)": 15.65, "CCSD(T)": 15.49}], "agreement": {"margin": 0.05, "all methods": {"on_each_member's_sign": {"agree": 6, "disagree": 0}, "on_each_pair's_order": {"agree": 14, "disagree": 0, "too_close_to_tell": 1}}, "PBE0-D3(BJ) against ωB97M-V": {"on_each_member's_sign": {"agree": 6, "disagree": 0}, "on_each_pair's_order": {"agree": 15, "disagree": 0}, "mean_difference": -0.065, "mean_absolute_difference_as_percent_of_the_mean_size": 1.7, "mean_absolute_difference_in_changes_between_members_as_percent_of_their_mean_size": 10.5}, "r²SCAN-D4 against ωB97M-V": {"on_each_member's_sign": {"agree": 6, "disagree": 0}, "on_each_pair's_order": {"agree": 14, "disagree": 0, "too_close_to_tell": 1}, "mean_difference": -0.348, "mean_absolute_difference_as_percent_of_the_mean_size": 5.3, "mean_absolute_difference_in_changes_between_members_as_percent_of_their_mean_size": 25.1}, "B2GP-PLYP-D3(BJ) against ωB97M-V": {"on_each_member's_sign": {"agree": 6, "disagree": 0}, "on_each_pair's_order": {"agree": 14, "disagree": 0, "too_close_to_tell": 1}, "mean_difference": -0.075, "mean_absolute_difference_as_percent_of_the_mean_size": 1.6, "mean_absolute_difference_in_changes_between_members_as_percent_of_their_mean_size": 9.1}, "CCSD(T) against ωB97M-V": {"on_each_member's_sign": {"agree": 6, "disagree": 0}, "on_each_pair's_order": {"agree": 15, "disagree": 0}, "mean_difference": -0.0117, "mean_absolute_difference_as_percent_of_the_mean_size": 1.1, "mean_absolute_difference_in_changes_between_members_as_percent_of_their_mean_size": 6.4}}}, {"quantity": "the adiabatic ionisation energy, in eV", "methods_and_checks": ["Single points in PySCF, in a triple-zeta basis with diffuse functions (quadruple zeta for CCSD(T)), on ωB97X-D3(BJ) structures, with a shared spin–orbit shift and, unless the value is vertical, zero-point energy. A member may never have been made. Each ion has the lowest form that any start reached. Other isomers weren't searched for, and may lie lower. The check that follows covers only the members that are marked as within it. On 23 measured adiabatic ionisation energies of transition metals' compounds (small oxides, carbonyls, Cp compounds and three monofluorides), ωB97M-V is off by a mean of 0.22 eV (2.9%), which passes the limit of 5% that was set beforehand, as do its trends."], "members": [{"member": "MoF", "ωB97M-V": 7.86, "PBE0-D3(BJ)": 8.05, "r²SCAN-D4": 8.26, "B2GP-PLYP-D3(BJ)": 7.9, "CCSD(T)": 8.01}, {"member": "MoF2", "ωB97M-V": 8.67, "PBE0-D3(BJ)": 8.78, "r²SCAN-D4": 8.89, "B2GP-PLYP-D3(BJ)": 8.75, "CCSD(T)": 8.84}, {"member": "MoF3", "ωB97M-V": 9.54, "PBE0-D3(BJ)": 9.53, "r²SCAN-D4": 9.31, "B2GP-PLYP-D3(BJ)": 9.49, "CCSD(T)": 9.55}, {"member": "MoF4", "ωB97M-V": 9.56, "PBE0-D3(BJ)": 9.48, "r²SCAN-D4": 9.19, "B2GP-PLYP-D3(BJ)": 9.46, "CCSD(T)": 9.53}, {"member": "MoF5", "ωB97M-V": 10.23, "PBE0-D3(BJ)": 10.07, "r²SCAN-D4": 9.68, "B2GP-PLYP-D3(BJ)": 9.97, "CCSD(T)": 10.1}, {"member": "MoF6", "ωB97M-V": 13.52, "PBE0-D3(BJ)": 13.46, "r²SCAN-D4": 13.54, "B2GP-PLYP-D3(BJ)": 13.52, "CCSD(T)": 13.58}], "agreement": {"margin": 0.05, "all methods": {"on_each_member's_sign": {"agree": 6, "disagree": 0}, "on_each_pair's_order": {"agree": 14, "disagree": 0, "too_close_to_tell": 1}}, "PBE0-D3(BJ) against ωB97M-V": {"on_each_member's_sign": {"agree": 6, "disagree": 0}, "on_each_pair's_order": {"agree": 14, "disagree": 0, "too_close_to_tell": 1}, "mean_difference": -0.00167, "mean_absolute_difference_as_percent_of_the_mean_size": 1.0, "mean_absolute_difference_in_changes_between_members_as_percent_of_their_mean_size": 7.2}, "r²SCAN-D4 against ωB97M-V": {"on_each_member's_sign": {"agree": 6, "disagree": 0}, "on_each_pair's_order": {"agree": 14, "disagree": 0, "too_close_to_tell": 1}, "mean_difference": -0.085, "mean_absolute_difference_as_percent_of_the_mean_size": 3.0, "mean_absolute_difference_in_changes_between_members_as_percent_of_their_mean_size": 20.5}, "B2GP-PLYP-D3(BJ) against ωB97M-V": {"on_each_member's_sign": {"agree": 6, "disagree": 0}, "on_each_pair's_order": {"agree": 14, "disagree": 0, "too_close_to_tell": 1}, "mean_difference": -0.0483, "mean_absolute_difference_as_percent_of_the_mean_size": 0.9, "mean_absolute_difference_in_changes_between_members_as_percent_of_their_mean_size": 6.6}, "CCSD(T) against ωB97M-V": {"on_each_member's_sign": {"agree": 6, "disagree": 0}, "on_each_pair's_order": {"agree": 14, "disagree": 0, "too_close_to_tell": 1}, "mean_difference": 0.0383, "mean_absolute_difference_as_percent_of_the_mean_size": 0.9, "mean_absolute_difference_in_changes_between_members_as_percent_of_their_mean_size": 6.3}}}, {"quantity": "the adiabatic electron affinity, in eV", "methods_and_checks": ["Single points in PySCF, in a triple-zeta basis with diffuse functions (quadruple zeta for CCSD(T)), on ωB97X-D3(BJ) structures, with a shared spin–orbit shift and, unless the value is vertical, zero-point energy. A member may never have been made. Each ion has the lowest form that any start reached. Other isomers weren't searched for, and may lie lower. The check that follows covers only the members that are marked as within it. On 36 measured adiabatic electron affinities of transition metals' compounds (mostly oxides and carbonyls, with only two halides), ωB97M-V is off by a mean of 0.20 eV (9.8%), which passes the limit of 12% that was set beforehand, as do its trends."], "members": [{"member": "MoF", "note": "The methods disagree on the spin of MoF⁻: the septet is lower in r²SCAN-D4, by up to 0.07 eV. The relaxed MoF⁻ is taken as the quintet in every method.", "ωB97M-V": 0.88, "PBE0-D3(BJ)": 0.65, "r²SCAN-D4": 0.61, "B2GP-PLYP-D3(BJ)": 0.79, "CCSD(T)": 0.94}, {"member": "MoF2", "note": "The quartet of MoF2⁻ lies too close to its sextet to be sure of its spin.", "ωB97M-V": 1.29, "PBE0-D3(BJ)": 1.39, "r²SCAN-D4": 1.34, "B2GP-PLYP-D3(BJ)": 1.36, "CCSD(T)": 1.43}, {"member": "MoF3", "note": "The triplet of MoF3⁻ lies too close to its quintet to be sure of its spin.", "ωB97M-V": 1.19, "PBE0-D3(BJ)": 1.2, "r²SCAN-D4": 1.17, "B2GP-PLYP-D3(BJ)": 1.22, "CCSD(T)": 1.28}, {"member": "MoF4", "ωB97M-V": 2.45, "PBE0-D3(BJ)": 2.32, "r²SCAN-D4": 2.22, "B2GP-PLYP-D3(BJ)": 2.4, "CCSD(T)": 2.54}, {"member": "MoF5", "ωB97M-V": 3.35, "PBE0-D3(BJ)": 3.17, "r²SCAN-D4": 2.88, "B2GP-PLYP-D3(BJ)": 3.25, "CCSD(T)": 3.36}, {"member": "MoF6", "ωB97M-V": 4.24, "PBE0-D3(BJ)": 4.0, "r²SCAN-D4": 3.59, "B2GP-PLYP-D3(BJ)": 3.99, "CCSD(T)": 4.15}], "agreement": {"margin": 0.05, "all methods": {"on_each_member's_sign": {"agree": 6, "disagree": 0}, "on_each_pair's_order": {"agree": 15, "disagree": 0}}, "PBE0-D3(BJ) against ωB97M-V": {"on_each_member's_sign": {"agree": 6, "disagree": 0}, "on_each_pair's_order": {"agree": 15, "disagree": 0}, "mean_difference": -0.112, "mean_absolute_difference_as_percent_of_the_mean_size": 6.6, "mean_absolute_difference_in_changes_between_members_as_percent_of_their_mean_size": 10.1}, "r²SCAN-D4 against ωB97M-V": {"on_each_member's_sign": {"agree": 6, "disagree": 0}, "on_each_pair's_order": {"agree": 15, "disagree": 0}, "mean_difference": -0.265, "mean_absolute_difference_as_percent_of_the_mean_size": 12.6, "mean_absolute_difference_in_changes_between_members_as_percent_of_their_mean_size": 20.0}, "B2GP-PLYP-D3(BJ) against ωB97M-V": {"on_each_member's_sign": {"agree": 6, "disagree": 0}, "on_each_pair's_order": {"agree": 15, "disagree": 0}, "mean_difference": -0.065, "mean_absolute_difference_as_percent_of_the_mean_size": 4.4, "mean_absolute_difference_in_changes_between_members_as_percent_of_their_mean_size": 8.3}, "CCSD(T) against ωB97M-V": {"on_each_member's_sign": {"agree": 6, "disagree": 0}, "on_each_pair's_order": {"agree": 15, "disagree": 0}, "mean_difference": 0.05, "mean_absolute_difference_as_percent_of_the_mean_size": 3.6, "mean_absolute_difference_in_changes_between_members_as_percent_of_their_mean_size": 5.8}}}, {"quantity": "the peak of the total cross section for ionisation by electrons, in Å²", "methods_and_checks": ["The binary-encounter-Bethe (BEB) model, on PySCF's Hartree–Fock orbitals with its threshold moved to DFT's ionisation energy, or on G₀W₀'s levels from ωB97X-D3(BJ). Both have core potentials beyond Ne. On 1 measured peak cross section of a transition metal's compound, BEB on Hartree–Fock's levels is off by 0.30 Å² (2.0%), but that is too few to judge."], "members": [{"member": "MoF", "BEB on Hartree–Fock's levels": 6.17, "BEB on G₀W₀'s levels": 7.57}, {"member": "MoF2", "BEB on Hartree–Fock's levels": 6.38, "BEB on G₀W₀'s levels": 7.78}, {"member": "MoF3", "BEB on Hartree–Fock's levels": 6.95, "BEB on G₀W₀'s levels": 8.33}, {"member": "MoF4", "BEB on Hartree–Fock's levels": 7.47, "BEB on G₀W₀'s levels": 9.13}, {"member": "MoF5", "BEB on Hartree–Fock's levels": 7.88, "BEB on G₀W₀'s levels": 9.94}, {"member": "MoF6", "BEB on Hartree–Fock's levels": 8.71, "BEB on G₀W₀'s levels": 10.8}], "agreement": {"BEB on G₀W₀'s levels against BEB on Hartree–Fock's levels": {"on_each_member's_sign": {"agree": 6, "disagree": 0}, "on_each_pair's_order": {"agree": 15, "disagree": 0}, "mean_difference": 1.67, "mean_absolute_difference_as_percent_of_the_mean_size": 22.9, "mean_absolute_difference_in_changes_between_members_as_percent_of_their_mean_size": 32.7}}}, {"quantity": "the mean static electronic polarisability, in Å³", "methods_and_checks": ["ωB97M-V without its VV10 term, in PySCF, with all electrons in x2c-TZVPPall and diffuse functions. The polarisability is the electronic part alone, from the dipole in small static fields. The check that follows covers only the members that are marked as within it. On 16 measured polarisabilities (of hydrides, halides, three metallocenes and OsO4), ωB97M-V is off by a mean of 0.31 Å³ (3.6%), which passes the limit of 6% that was set beforehand, as do its trends."], "members": [{"member": "MoF", "ωB97M-V": 8.7}, {"member": "MoF2", "ωB97M-V": 6.54}, {"member": "MoF3", "ωB97M-V": 5.41}, {"member": "MoF4", "ωB97M-V": 5.59}, {"member": "MoF5", "ωB97M-V": 6.38}, {"member": "MoF6", "ωB97M-V": 7.18}]}]}